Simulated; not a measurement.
{"formula": "CsKPo", "space_group": "Pnma", "property": "Bader charges", "method": {"name": "r²SCAN+rVV10, with Bader's analysis of the density", "program": "our DFT code", "known_error": "In our tests on over 100 crystals, our DFT code's and VASP's mean charges of an element differed by 0.01 e in the median, and by about 0.3 e at most, in perchlorates, where our DFT code's match a calculation with all the electrons."}, "notes": ["A Bader charge is not an oxidation state: in a salt it's usually smaller, and in an alloy it also counts how the atoms share the space.", "Our own script averages the atoms' charges, and gives any maximum of the density on a bond between two like atoms of a non-metal or metalloid to those atoms.", "The values leave out spin–orbit coupling.", "The remaining notes are on the crystal's structure and ground state.", "Nearly all the compounds of Po from which the hull is built are copies of like elements' compounds, so a missing competing phase is likelier than usual.", "Without spin–orbit coupling, the gap in r²SCAN+rVV10 of a compound of Pb, Bi or Po can be far wider than the real one, as it is in PbTe and Bi₂Te₃.", "With spin–orbit coupling a gap in r²SCAN+rVV10 is usually too narrow, so it needn't be nearer the real one than the gap without."], "values": {"mean_charges_e": {"Cs": 0.72, "K": 0.75, "Po": -1.47}, "mean_basin_volumes_Å3": {"Cs": 45.2, "K": 24.6, "Po": 72.1}}, "structure": {"cell": {"a": 9.411, "b": 5.809, "c": 10.432}, "sites": [["Cs", "4c", 0.0112, 0.25, 0.1932], ["K", "4c", 0.1524, 0.25, 0.5787], ["Po", "4c", 0.273, 0.25, 0.8996]], "relaxed_in": "r²SCAN+rVV10", "starting_structure": "a guess, made by putting other elements into another crystal's structure, with its cell estimated from like compounds, by learned potentials and a fit to DFT's volumes"}, "ground_state": {"method": "r²SCAN+rVV10", "program": "our DFT code", "energy_above_hull_meV_per_atom": 0, "magnetic_order": "none"}, "run_times": {"this_property": ["Our DFT code, r²SCAN+rVV10 single point with Bader charges (12 atoms, 72 k-points): 47 s on 4 vCPUs (Intel Xeon)."]}}